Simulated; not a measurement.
{"formula": "V4InGaC2", "space_group": "P-6m2", "property": "Bader charges", "method": {"name": "r²SCAN, with Bader's analysis of the density", "program": "our DFT code", "known_error": "In our tests on over 100 crystals, our DFT code's and VASP's mean charges of an element differed by 0.01 e in the median, and by about 0.3 e at most, in perchlorates, where our DFT code's match a calculation with all the electrons."}, "notes": ["A Bader charge is not an oxidation state: in a salt it's usually smaller, and in an alloy it also counts how the atoms share the space.", "Our own script averages the atoms' charges, and gives any maximum of the density on a bond between two like atoms of a non-metal or metalloid to those atoms.", "Electrons between the atoms, as in an electride, count as an atom's unless the density has a maximum there."], "structure": {"cell": {"a": 2.966, "c": 13.139}, "sites": [["V", "2g", 0, 0, 0.3418], ["V", "2h", "1/3", "2/3", 0.1788], ["In", "1a", 0, 0, 0], ["Ga", "1d", "1/3", "2/3", 0.5], ["C", "2i", "2/3", "1/3", 0.2594]], "relaxed_in": "r²SCAN", "starting_structure": "a calculated one, made by putting other elements into a structure from the Materials Project or the Crystallography Open Database and relaxing it with the learned potential PET-OMat"}, "values": {"mean_charges_e": {"V": 1.21, "In": -0.52, "Ga": -0.66, "C": -1.83}, "mean_basin_volumes_Å3": {"V": 9.7, "In": 21.2, "Ga": 18.3, "C": 10.9}}, "ground_state": {"method": "r²SCAN", "program": "our DFT code", "energy_above_hull_meV_per_atom": 6, "magnetic_order": "none"}, "run_times": {"this_property": ["Our DFT code, r²SCAN single point with Bader charges (8 atoms, 1,156 k-points): 28 s on 4 vCPUs (AMD EPYC)."]}}